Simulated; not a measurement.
{"formula": "K2GeSe3", "space_group": "P-1", "property": "point defect", "of": {"defect": "Sb on Ge's site"}, "method": {"name": "r²SCAN+rVV10 supercell at one k-point, searched from several starting structures in PBEsol, corrected for its size, and set against HSE06's band edges", "program": "VASP 6.6.1, with our DFT code for the band edges and the permittivity, and pydefect 0.10.1 for the correction", "known_error": "Twenty donors' levels were 0.15 eV from measured ones on average, but the seven deeper than 0.1 eV were 0.4 off and the worst 1.4; formation energies were 0.5 eV off for Schottky and Frenkel pairs, nearly all in halides, and a like calculation of neutral oxygen vacancies was 0.8 eV off."}, "notes": ["Charges from +1 to −1 were calculated, in a supercell of 48 atoms whose images lie 11.6 Å apart. There, at one mean-value k-point, away from Γ, VASP relaxed eleven defect structures with PBEsol, and then, with r²SCAN+rVV10, the best at each charge that the defect held. A relaxation stops, often at its first step in the second functional, once it is predicted to gain under 4 meV more in the first or 8 meV in the second, and that gain is counted. One that runs out of steps may have up to 50 meV left. The size correction (after Kumagai and Oba) uses a static permittivity of 6.7 to 8.1 by axis.", "The remaining notes are on the crystal's structure and ground state.", "The gap in r²SCAN+rVV10 is typically 20 to 30% too narrow, by our tests."], "caution": "Some of these results are doubtful; see the notes after them.", "structure": {"cell": {"a": 6.811, "b": 7.371, "c": 8.497, "alpha": 74.47, "beta": 72.64, "gamma": 66.77}, "sites": [["K", "2i", 0.1004, 0.2023, 0.1176], ["K", "2i", 0.3563, 0.5368, 0.3146], ["Ge", "2i", 0.3594, 0.0596, 0.6872], ["Se", "2i", 0.1564, 0.3874, 0.716], ["Se", "2i", 0.2761, 0.9552, 0.4705], ["Se", "2i", 0.3708, 0.8132, 0.921]], "relaxed_in": "r²SCAN+rVV10", "starting_structure": "a calculated one from the Materials Project"}, "values": {"host_band_gap_eV": 2.67, "stable_charges": [1, 0, -1], "transition_levels": [{"charges": "+1/0", "above_valence_band_eV": 1.09, "below_conduction_band_eV": 1.58}, {"charges": "0/-1", "above_valence_band_eV": 1.49, "below_conduction_band_eV": 1.18}], "formation_energy_with_fermi_level_at_valence_band_top_eV": {"+1": -0.28, "0": 0.81, "-1": 2.3}, "formation_energy_with_fermi_level_in_mid_gap_eV": 0.81, "growth_for_these_energies": {"favours_the_defect": "most", "chemical_potentials_from_elements_at_0_K_eV": {"Sb": -0.48, "Ge": -0.8}, "in_equilibrium_with": ["solid KSbSe₂ from the Materials Project", "solid K₃SbSe₄ from the Materials Project"]}, "unpaired_electrons": {"+1": 0, "0": 1, "-1": 0}, "capture_of_a_carrier": {"charge_before": -1, "captures": "hole", "zero_phonon_line_eV": 1.48, "relaxation_energy_eV": 0.54, "mean_phonon_energy_meV": 16, "huang_rhys_factor": 33.6, "classical_barrier_to_nonradiative_capture_eV": 0.41, "emission_peak_if_radiative_eV": 0.94, "emission_width_at_300_K_eV": 0.4}}, "ground_state": {"method": "r²SCAN+rVV10", "program": "our DFT code", "energy_above_hull_meV_per_atom": 0, "magnetic_order": "none"}, "notes_on_the_results": {"notes": ["Aligned by the mean electrostatic potential, HSE06's valence-band top lies 0.32 eV below r²SCAN+rVV10's, and its conduction-band bottom 0.32 eV above r²SCAN+rVV10's, whose gap is 2.03 eV with the supercell's settings. Unless it is said below, a deep level stays put while those edges move, so its depth changes by that edge's shift.", "At a charge of +1, it has 4 Se at 2.43 to 2.56 Å, where Ge had 4 Se at 2.30 to 2.46 Å. At a charge of 0, with one unpaired electron and 87% of the atoms' spin on three Se and one Sb, it has 4 Se at 2.52 to 2.83 Å, where Ge had 4 Se at 2.30 to 2.46 Å, and lies 0.3 Å off the site. At a charge of −1, it has 3 Se at 2.56 to 2.66 Å, where Ge had 4 Se at 2.30 to 2.46 Å (of which 1 Se is now 3.17 Å away), and lies 0.7 Å off the site, and one Se atom has moved 0.8 Å away from the defect's site.", "At a charge of −1 the defect can capture a hole from the valence-band top, which frees 1.48 eV. The atoms then move, by 6.7 amu^½ Å in mass-weighted distance, and give 0.54 eV to phonons, so the emission peaks at 0.94 eV. Of that relaxation, 0.17 eV is the correction for the cell's size, mostly for the ions' polarisation beyond it. The motion and its forces are only those within the cell. By the forces that set off that motion, the phonons' mean energy is 16 meV, and so the Huang–Rhys factor is 34. That makes the band 0.22 eV wide at half its height in the cold, and 0.40 eV at 300 K. The two states' parabolas cross 0.41 eV up, which is the classical barrier to capture without light. Any error in HSE06's gap passes into these energies. Stiff modes rule the phonons' mean energy, so the Huang–Rhys factor is a lower bound. The hole is taken from its band's edge, though by this method it first traps itself in this crystal, by 0.38 eV, which would lower the zero-phonon line by as much. In our tests in GaN, this method's emission peaks were 0.15 to 0.9 eV too low.", "With the Fermi level less than 0.28 eV above the valence-band top, or less than 0.37 eV below the conduction-band bottom, its energy is below zero, so it would form until it had pushed the Fermi level back.", "Only the nearest neighbours are listed, so longer bonds may be left out. HSE06 often makes so wide a gap too narrow, by a few tenths of an eV or, in the widest, by over 2 eV, so levels may lie further from one edge or both than is given, and one just inside the true gap may be missed. The edges' error also passes into the formation energies of charged states, and of those with a shallow or localised carrier."]}, "run_times": {"this_property": ["Our DFT code, r²SCAN single point, 2 runs (12 atoms): 11 s (36 k-points) and 33 s (120 k-points) on 4 vCPUs (Intel Xeon 6975P-C).", "Our DFT code, r²SCAN single point with band energies, 2 runs (12 atoms): 13 s (60 k-points, bands at 4 k-points) and 25 s (36 k-points, bands at 106 k-points) on 4 vCPUs.", "Our DFT code, r²SCAN single point with band energies, 2 runs (12 atoms, 36 k-points): 9 s (bands at 45 k-points) and 24 s (bands at 53 k-points) on 16 vCPUs (AMD EPYC).", "Our DFT code, HSE06 single point with band energies (12 atoms, 36 k-points, bands at 3 k-points): 1.9 min on 32 vCPUs (AMD EPYC).", "Our DFT code, r²SCAN DFPT Γ-point phonons, permittivity and Born charges with their ground state (12 atoms, 48 k-points, further k-points of its own for the field's response): 46 s on 16 vCPUs (AMD EPYC).", "pydefect, finite-size charge corrections, 11 runs: 2 to 3 s each on 4 vCPUs (AMD EPYC), summing to 25 s.", "Its runs, timed or not, include those on the perfect crystal, and any on an element, but not those behind its hull of competing phases."]}}